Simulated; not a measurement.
{"formula": "Cu2GeTe3", "space_group": "P1", "property": "orbital make-up of the electronic states", "method": {"name": "r²SCAN+rVV10, with Löwdin's projections of the states", "program": "our DFT code", "known_error": "In our tests on 61 crystals, our DFT code and VASP agreed within 0.05 eV on a centre and 1 point on a share nine times in ten, but another choice of orbitals often changes a share by 10 to 60% of itself, and typically moves a centre by 0.1 eV, or by 0.3 for an early metal's d and 0.7 for a metal's p."}, "notes": ["Our DFT code projects the states on free atoms' orbitals, made orthogonal by Löwdin's method, and our own script averages over energy, so counts and shares are approximate.", "A shell's centre is the mean energy of the middle 80% of its filled states, over all its element's atoms, and its marks are the means around their 10% and 90% points. Its count includes its share of the bonds, so a formally empty shell has one too.", "Energies are from the Fermi level, and states are counted down to −12 eV, or −17 for Ge 4s, Ge 4p, Te 5s and Te 5p. A shell may have gaps between its marks, so its centre is a mean and needn't be a level. Weight in a distant band can pull a mark far out, and the centre too.", "Densities of states are of both spins, and are converged to about 5%, except beside narrow peaks and in dips. Those at the Fermi level are averaged over about 0.1 eV, so beside a steep edge they take in its tail.", "The rest of the states lies in shells that aren't named, such as most elements' outer s, or in no orbital, as between the atoms. Most metals' empty p shells aren't projected on, so their neighbours' counts and shares take in part of that weight.", "These states are calculated without spin–orbit coupling, which would split Te 5p."], "caution": "The crystal's structure or ground state is in some doubt; see the notes after the results.", "structure": {"cell": {"a": 7.29, "b": 8.437, "c": 11.132, "alpha": 112.25, "beta": 90.12, "gamma": 89.92}, "sites": [["Cu", "1a", 0, 0, 0], ["Cu", "1a", 0.0096, 0.5014, 0.0035], ["Cu", "1a", 0.1671, 0.9227, 0.3445], ["Cu", "1a", 0.3365, 0.3382, 0.6748], ["Cu", "1a", 0.3414, 0.8427, 0.6772], ["Cu", "1a", 0.5106, 0.2499, 0.0023], ["Cu", "1a", 0.6838, 0.6739, 0.3447], ["Cu", "1a", 0.8448, 0.5922, 0.6729], ["Ge", "1a", 0.1659, 0.4344, 0.3516], ["Ge", "1a", 0.5085, 0.7512, 0.9958], ["Ge", "1a", 0.6726, 0.1714, 0.3436], ["Ge", "1a", 0.8487, 0.078, 0.6743], ["Te", "1a", 0.0135, 0.1187, 0.2467], ["Te", "1a", 0.1799, 0.5561, 0.6042], ["Te", "1a", 0.186, 0.0463, 0.5909], ["Te", "1a", 0.3307, 0.9697, 0.9229], ["Te", "1a", 0.337, 0.4556, 0.922], ["Te", "1a", 0.4988, 0.8673, 0.259], ["Te", "1a", 0.5102, 0.3889, 0.251], ["Te", "1a", 0.6658, 0.7907, 0.5899], ["Te", "1a", 0.6693, 0.3093, 0.6027], ["Te", "1a", 0.8439, 0.2172, 0.928], ["Te", "1a", 0.8517, 0.7086, 0.9217], ["Te", "1a", 1.0047, 0.6322, 0.2495]], "relaxed_in": "r²SCAN+rVV10", "starting_structure": "a calculated one from the Materials Project"}, "values": {"filled_shells": {"Cu 3d": {"electrons_per_atom": 9.8, "centre_eV": -2.76, "lower_mark_eV": -3.9, "upper_mark_eV": -1.6}, "Ge 4s": {"electrons_per_atom": 1.5, "centre_eV": -9.64, "lower_mark_eV": -13.3, "upper_mark_eV": -4.9}, "Ge 4p": {"electrons_per_atom": 2.4, "centre_eV": null, "lower_mark_eV": null, "upper_mark_eV": -1.8}, "Te 5s": {"electrons_per_atom": 1.8, "centre_eV": -12.0, "lower_mark_eV": -13.3, "upper_mark_eV": -7.0}, "Te 5p": {"electrons_per_atom": 4.4, "centre_eV": -3.62, "lower_mark_eV": -6.1, "upper_mark_eV": -1.0}}, "states_at_the_fermi_level_per_eV_per_atom": 0.19, "mean_states_per_eV_per_atom_in_ranges_from_the_fermi_level": {"−1.5 to 0 eV": 0.49, "−0.3 to 0 eV": 0.18, "0 to 0.3 eV": 0.24, "0 to 1.5 eV": 0.23}, "shares_at_the_fermi_level_percent": {"Te 5p": 61, "Cu 3d": 19, "Ge 4s": 10, "Ge 4p": 3, "Te 5s": 2, "the rest": 5}, "states_at_the_fermi_level_per_eV_per_atom_of_its_element": {"Cu 3d": 0.1, "Ge 4s": 0.11, "Ge 4p": 0.036, "Te 5s": 0.007, "Te 5p": 0.23}}, "ground_state": {"method": "r²SCAN+rVV10", "program": "our DFT code", "energy_above_hull_meV_per_atom": 25, "magnetic_order": "none"}, "notes_on_the_results": {"notes": ["Part of Ge 4p lies far down, among the s bands, which pull its lower mark down to −12.1 eV, and can pull its centre too, which comes out at −5.04 eV, so neither is given as a value.", "Within 1.5 eV of the Fermi level the density of states, per eV and atom and averaged over about 0.1 eV, is highest (0.84) at the lower end of that range. Within 1.5 eV of the Fermi level it is lowest (0.018) at +1.25 eV.", "The remaining notes are on the crystal's structure and ground state.", "Another structure of this formula, one from the Materials Project in space group Imm2, lies 10 meV per atom below the crystal."]}, "run_times": {"this_property": ["Our DFT code, r²SCAN+rVV10 single point with density of states (24 atoms, 100 k-points, 567-point k-mesh for the density of states): 22 min on 16 vCPUs (Intel Xeon)."]}}